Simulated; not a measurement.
{"formula": "YInTe3", "space_group": "Ama2", "property": "Bader charges", "method": {"name": "r²SCAN+rVV10, with Bader's analysis of the density", "program": "our DFT code", "known_error": "In our tests on over 100 crystals, our DFT code's and VASP's mean charges of an element differed by 0.01 e in the median, and by about 0.3 e at most, in perchlorates, where our DFT code's match a calculation with all the electrons."}, "notes": ["Sites are numbered by element in the order of the structure's list, and are given only where an element's atoms differ by 0.05 e or more.", "A Bader charge is not an oxidation state: in a salt it's usually smaller, and in an alloy it also counts how the atoms share the space.", "Our own script averages the atoms' charges, and gives any maximum of the density on a bond between two like atoms of a non-metal or metalloid to those atoms.", "The values leave out spin–orbit coupling.", "The remaining notes are on the crystal's structure and ground state.", "Without spin–orbit coupling, a narrow gap in r²SCAN+rVV10 of a compound of Sb, Te, Hg or Tl can be too wide as well as too narrow.", "With spin–orbit coupling a gap in r²SCAN+rVV10 is usually too narrow, so it needn't be nearer the real one than the gap without."], "values": {"mean_charges_e": {"Y": 1.87, "In": 0.81, "Te": -0.9}, "charges_of_unlike_sites_e": {"Te1": -0.7, "Te2": -1.08, "Te3": -0.91}, "mean_basin_volumes_Å3": {"Y": 16.5, "In": 24.2, "Te": 47.7}}, "structure": {"cell": {"a": 4.418, "b": 23.582, "c": 7.241}, "sites": [["Y", "4b", 0.25, 0.1684, 0], ["In", "4b", 0.25, 0.3759, 0.0702], ["Te", "4b", 0.25, 0.0679, 0.7297], ["Te", "4b", 0.25, 0.2709, 0.2661], ["Te", "4b", 0.25, 0.3966, 0.6966]], "relaxed_in": "r²SCAN+rVV10", "starting_structure": "a calculated one from the Alexandria database"}, "ground_state": {"method": "r²SCAN+rVV10", "program": "our DFT code", "energy_above_hull_meV_per_atom": 41, "magnetic_order": "none"}, "notes_on_the_results": {"notes": ["The basins leave out 2% of the cell, where the density is under 0.001 electrons per bohr³."]}, "run_times": {"this_property": ["Our DFT code, r²SCAN+rVV10 single point with Bader charges (10 atoms, 112 k-points): 50 s on 4 vCPUs (AMD EPYC)."]}}